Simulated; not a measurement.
{"conductor": "Ru (hcp)", "boundary": "(11-23)[1-100] symmetric tilt boundary", "disorientation_deg": 87, "guest": "Cu", "series": ["The resistance that guests add to the (11-23)[1-100] symmetric tilt boundary of Ru (hcp)", "The resistance that Cu adds to conductors' grain boundaries"], "method": "Landauer transmission at zero bias between two semi-infinite perfect crystals, from plane-wave PAW DFT in our DFT code, in r²SCAN, PBEsol and LAK (the meta-GGA of Lebeda, Aschebrock and Kümmel), all on one structure. The junction's potential comes from a slab of 101 atoms, with about 15 Å or more of each crystal, k-points that span 38 Å or more, a Gaussian smearing of 0.1 eV and no search for lower electronic states. Each crystal's potential comes from a bulk run of its own. The plane waves fade out smoothly around 450 eV in r²SCAN, 360 eV in PBEsol and 570 eV in LAK. The conductance per area, G, is averaged over the electrons' energies at 300 K, with the atoms at rest, and is summed over 537 inequivalent k-points in r²SCAN, which the program refined. With G₁ and G₂ the perfect crystals' ballistic conductances, the specific resistance is 1/G − (1/G₁ + 1/G₂)/2, a formula that takes the arriving electrons' directions to be randomised. 1 fΩ m² is 10⁻¹⁵ Ω m². Those sizes and methods are of the cell with 3.63 guests per nm². The clean boundary has the same cutoffs, in its own repeat.", "structure_found_by": "The clean boundary is flat, ordered and at 0 K. 1,621 trials on interatomic potentials, ranked by the learned potential PET-MAD, proposed its forms. r²SCAN relaxed the best in a periodic bicrystal, whose boundaries are about 13 Å apart, and this is the lowest that ended soundly, or the simplest that ties with it. It was then set between two perfect crystals at r²SCAN's lattice, which were held at the offset of that bicrystal's grains, and r²SCAN relaxed the 19 Å between them again, in a slab with about 7 Å or more of each. At 1.21 guests per nm², a learned potential proposed the guest's sites, r²SCAN relaxed 6 of them, and the lowest sound one was taken. Each denser cell starts from that site in a smaller repeat, with no new search, so it needn't be the lowest form at its coverage, and whether it would form wasn't calculated. Every cell was relaxed as a bicrystal with guests at one of its two boundaries, whose grains could part and slide, and then between perfect crystals as the clean one was. The guests are an ordered array, and not a random one. The dilute guest had no moment over 0.1 μB, so no cell has spin.", "tests": "On 15 ordered grain boundaries in 11 conductors, 25 Å of each crystal in the slab changed the resistance by at most 0.5%. Relaxing a region about 10 Å thicker around each of those boundaries changed its resistance by at most 2%. As a second code, SIESTA with TBtrans repeated 200 of our smaller ordered boundaries in PBEsol, on the same structures and by the same formula. Of those, 95 had a guest, and 183 were drawn at random. It gave no result on 2 more. Our DFT code's whole resistance differed from SIESTA's by a median 1.3%, and by at most 20%. In seven null tests, in which the guest was the host's own atom in a shaken supercell, the resistance came within 1.5% of the clean boundary's, and our margin for a real change is twice that. Without the refined run, what the guests add in the main method moved by a median 0.2% of the clean boundary's resistance, and by at most 3%, in 51 cells of 19 cases. A null test at copper's coherent twin was then 3.6% off, so without that run the margin is 7% at a boundary that reflects under a tenth.", "lab_check": "We found no usable measurement of what a known amount of an impurity adds to a boundary's resistance. On elemental metals' clean boundaries this method missed its lab check, as in earlier studies, since real polycrystals resisted up to several times as much.", "the_dilute_site": {"about": "In r²SCAN, PBEsol and RPBE, on r²SCAN's structures, scaled to each method's lattice, at a fixed length and at 0 K. A negative energy favours the boundary over the guest's lowest site in the bulk. In 20 tests, twice the area moved such an energy by about 0.04 eV on average (3 to 6% of the mean size), and by 0.2 eV at most. The lab check above isn't of these energies.", "sort": "in place of Ru", "distance_from_the_boundary's_plane_A": 0.0}, "by_coverage": [{"guests_per_nm2": 1.21, "guests'_spacing_along_their_rows_and_between_those_A": [9.2, 9.0], "doubts": ["Some of these results are doubtful; see the notes after them."], "results": {"r²SCAN": {"specific_resistance_fOhm_m2": 0.648, "conductance_per_fOhm_m2": 0.8183, "perfect_crystal's_ballistic_conductance_per_fOhm_m2": 1.74, "percent_of_channels_reflected": 53.0, "program's_estimate_of_the_k_sum's_error_in_the_conductance_percent": 0.8}, "PBEsol": {"specific_resistance_fOhm_m2": 0.647, "conductance_per_fOhm_m2": 0.8161, "perfect_crystal's_ballistic_conductance_per_fOhm_m2": 1.73, "percent_of_channels_reflected": 52.8, "program's_estimate_of_the_k_sum's_error_in_the_conductance_percent": 0.7}, "LAK": {"specific_resistance_fOhm_m2": 0.655, "conductance_per_fOhm_m2": 0.8153, "perfect_crystal's_ballistic_conductance_per_fOhm_m2": 1.75, "percent_of_channels_reflected": 53.4, "program's_estimate_of_the_k_sum's_error_in_the_conductance_percent": 0.7}}, "clean_boundary's_specific_resistance_fOhm_m2": {"r²SCAN": 0.649, "PBEsol": 0.648, "LAK": 0.657}, "added_resistance_fOhm_m2": {"r²SCAN": -0.001, "PBEsol": 0.0, "LAK": -0.002}, "added_as_percent_of_the_clean": {"r²SCAN": 0, "PBEsol": 0, "LAK": 0}, "agreement": "The change is within our margin of 3% in every method.", "in_r²SCAN": {"guest's_neighbours_within_1.25_times_its_shortest_bonds_A": {"Ru": [2.63, 2.64, 2.65, 2.65, 2.77, 2.77, 2.82, 2.82, 2.83, 2.83, 2.93, 2.93]}, "widening_over_the_clean_boundary_A": -0.01, "grains'_slide_from_the_start_A": 0.05, "largest_change_in_a_distance_under_3.5_A_from_the_start_A": 0.03, "guest's_Bader_charge_e": 0.1}, "notes_on_the_results": {"doubts": ["In r²SCAN and PBEsol and LAK this cell or the clean one lacks the second, refined self-consistent run, so their difference is less sure.", "In the transmission's longer slab r²SCAN leaves a force of 0.12 eV/Å on a relaxed atom."]}}, {"guests_per_nm2": 3.63, "guests'_spacing_along_their_rows_and_between_those_A": [4.7, 5.9], "doubts": ["Some of these results are doubtful; see the notes after them."], "results": {"r²SCAN": {"specific_resistance_fOhm_m2": 0.631, "conductance_per_fOhm_m2": 0.8293, "perfect_crystal's_ballistic_conductance_per_fOhm_m2": 1.74, "percent_of_channels_reflected": 52.4, "program's_estimate_of_the_k_sum's_error_in_the_conductance_percent": 0.6}, "PBEsol": {"specific_resistance_fOhm_m2": 0.628, "conductance_per_fOhm_m2": 0.8297, "perfect_crystal's_ballistic_conductance_per_fOhm_m2": 1.73, "percent_of_channels_reflected": 52.1, "program's_estimate_of_the_k_sum's_error_in_the_conductance_percent": 0.7}, "LAK": {"specific_resistance_fOhm_m2": 0.643, "conductance_per_fOhm_m2": 0.8228, "perfect_crystal's_ballistic_conductance_per_fOhm_m2": 1.75, "percent_of_channels_reflected": 52.9, "program's_estimate_of_the_k_sum's_error_in_the_conductance_percent": 0.7}}, "clean_boundary's_specific_resistance_fOhm_m2": {"r²SCAN": 0.649, "PBEsol": 0.648, "LAK": 0.657}, "added_resistance_fOhm_m2": {"r²SCAN": -0.018, "PBEsol": -0.02, "LAK": -0.014}, "added_as_percent_of_the_clean": {"r²SCAN": -3, "PBEsol": -3, "LAK": -2}, "agreement": "The change is within our margin of 3% in some of the methods.", "in_r²SCAN": {"guest's_neighbours_within_1.25_times_its_shortest_bonds_A": {"Ru": [2.59, 2.6, 2.61, 2.61, 2.75, 2.77, 2.81, 2.82, 2.82, 2.83, 2.96, 2.97]}, "widening_over_the_clean_boundary_A": -0.04, "grains'_slide_from_the_start_A": 0.19, "largest_change_in_a_distance_under_3.5_A_from_the_start_A": 0.05, "guest's_Bader_charge_e": 0.1}, "notes_on_the_results": {"doubts": ["In r²SCAN and PBEsol and LAK this cell or the clean one lacks the second, refined self-consistent run, so their difference is less sure.", "In the transmission's longer slab r²SCAN leaves a force of 0.12 eV/Å on a relaxed atom."]}}], "the_boundary": {"about": "In r²SCAN, for the clean boundary in the periodic bicrystal. A bond joins atoms within 3.24 Å. An atom is disturbed if its neighbours lie, as a root mean square, over a tenth of the shortest bond from their places in either grain.", "lattice_constants_A": [2.704, 2.704, 4.262], "energy_J_m2": 1.886, "excess_volume_A3_per_A2": 0.29, "repeat's_area_A2": 27.6, "the_boundary's_plane_is": "no mirror or glide plane", "disturbed_atoms_per_nm2": 32.7, "net_bonds_missing_per_nm2": 7.3, "shortest_distances_A": {"bicrystal": {"Ru–Ru": 2.43}, "bulk": {"Ru–Ru": 2.64}}}, "structure_at_3.63_guests_per_nm2": {"guest's_place_among_the_atoms_between_counted_from_0": 19, "repeat_in_the_plane_A": [[4.6836, 0.0, 0.0], [-2.3418, 5.8839, 0.0]], "lower_crystal": {"fills_the_heights_below_A": 3.328, "vectors_A": [[4.6836, 0.0, 0.0], [2.3418, 5.8839, 0.0], [2.3418, 0.9321, 0.9794]], "atoms_A": [["Ru", 2.169, 1.541, 5.042], ["Ru", 3.73, -0.003, 6.511]]}, "atoms_between_A": [["Ru", -0.952, 3.083, 3.575], ["Ru", -0.172, 0.607, 4.067], ["Ru", 1.386, 4.023, 4.553], ["Ru", 2.169, 1.554, 5.032], ["Ru", -0.952, 4.955, 5.527], ["Ru", -0.174, 2.48, 6.02], ["Ru", 3.728, -0.001, 6.514], ["Ru", 2.174, 3.397, 7.004], ["Ru", 1.388, 0.928, 7.485], ["Ru", -0.182, 4.347, 7.98], ["Ru", 3.727, 1.865, 8.479], ["Ru", 2.181, 5.283, 8.957], ["Ru", 1.374, 2.795, 9.422], ["Ru", 2.171, 0.319, 9.931], ["Ru", -0.961, 3.749, 10.473], ["Ru", -0.166, 1.267, 10.959], ["Ru", 1.367, 4.639, 11.33], ["Ru", 2.229, 2.14, 11.848], ["Ru", -1.058, 5.611, 12.379], ["Cu", 0.097, 3.099, 12.999], ["Ru", 1.257, 5.592, 13.631], ["Ru", 2.654, 2.121, 14.151], ["Ru", -1.17, 4.624, 14.673], ["Ru", 0.365, 1.25, 15.041], ["Ru", 1.159, 3.732, 15.528], ["Ru", 2.71, 0.301, 16.073], ["Ru", 3.506, 2.777, 16.578], ["Ru", -1.984, 5.266, 17.045], ["Ru", 1.154, 1.848, 17.522], ["Ru", 0.379, 4.329, 18.022], ["Ru", 3.493, 0.911, 18.517], ["Ru", 2.707, 3.381, 18.997], ["Ru", -1.189, 5.866, 19.488], ["Ru", 0.372, 2.464, 19.982], ["Ru", 1.149, 4.939, 20.475], ["Ru", 2.712, 1.537, 20.969], ["Ru", -1.189, 4.007, 21.449], ["Ru", 0.37, 0.591, 21.934], ["Ru", 1.15, 3.067, 22.427]], "upper_crystal": {"fills_the_heights_above_A": 22.674, "vectors_A": [[-4.6836, 0.0, 0.0], [-2.3418, -5.8839, 0.0], [-2.3418, -0.9321, 0.9794]], "atoms_A": [["Ru", 2.712, -1.562, 18.021], ["Ru", 1.151, -0.018, 19.49]]}}, "run_times": ["r²SCAN relaxation between two leads, in our DFT code (67 atoms): 12 s on one H200.", "r²SCAN relaxation of a bicrystal and its third vector, in our DFT code, 2 runs (156 atoms): 115 to 171 s each on 32 vCPUs (AMD EPYC, Intel Xeon).", "r²SCAN relaxation between two leads, in our DFT code, 2 runs (67 to 201 atoms): 99 to 1,431 s each on 32 vCPUs (AMD EPYC, Intel Xeon).", "r²SCAN transmission in our DFT code (303 atoms): 487 s on one H100.", "PBEsol transmission in our DFT code (303 atoms): 437 s on one H100.", "LAK transmission in our DFT code (303 atoms): 667 s on one H100.", "r²SCAN transmission in our DFT code, 2 runs (101 atoms): 678 to 873 s each on 32 vCPUs (AMD EPYC).", "PBEsol transmission in our DFT code, 2 runs (101 atoms): 894 to 958 s each on 32 vCPUs (Intel Xeon).", "LAK transmission in our DFT code, 2 runs (101 atoms): 980 to 1,083 s each on 32 vCPUs (AMD EPYC).", "r²SCAN relaxation of a bicrystal and its third vector, in our DFT code, 2 runs (52 atoms): 75 to 279 s each on 16 vCPUs (Intel Xeon, Intel Xeon 6975P-C)."]}